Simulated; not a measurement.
{"formula": "Ni5Ge3", "space_group": "C2/c", "property": "orbital make-up of the electronic states", "method": {"name": "r²SCAN, with Löwdin's projections of the states", "program": "our DFT code", "known_error": "In our tests on 61 crystals, our DFT code and VASP agreed within 0.05 eV on a centre and 1 point on a share nine times in ten, but another choice of orbitals often changes a share by 10 to 60% of itself, and typically moves a centre by 0.1 eV, or by 0.3 for an early metal's d and 0.7 for a metal's p."}, "notes": ["Our DFT code projects the states on free atoms' orbitals, made orthogonal by Löwdin's method, and our own script averages over energy, so counts and shares are approximate.", "A shell's centre is the mean energy of the middle 80% of its filled states, over all its element's atoms, and its marks are the means around their 10% and 90% points. Its count includes its share of the bonds, so a formally empty shell has one too.", "Energies are from the Fermi level, and states are counted down to −12 eV, or −17 for Ge 4s and Ge 4p. A shell may have gaps between its marks, so its centre is a mean and needn't be a level. Weight in a distant band can pull a mark far out, and the centre too.", "Densities of states are of both spins, and are converged to about 5%, except beside narrow peaks and in dips. Those at the Fermi level are averaged over about 0.1 eV, so beside a steep edge they take in its tail.", "The rest of the states lies in shells that aren't named, such as most elements' outer s, or in no orbital, as between the atoms. Most metals' empty p shells aren't projected on, so their neighbours' counts and shares take in part of that weight."], "structure": {"cell": {"a": 10.722, "b": 6.674, "c": 6.308, "beta": 120.88}, "sites": [["Ni", "4c", 0.25, 0.25, 0], ["Ni", "8f", 0.0728, 0.2438, 0.1454], ["Ni", "8f", 0.174, 0.4135, 0.586], ["Ge", "4e", 0, 0.6032, 0.25], ["Ge", "8f", 0.1509, 0.0662, 0.5489]], "relaxed_in": "r²SCAN", "starting_structure": "a calculated one from the Materials Project"}, "values": {"filled_shells": {"Ni 3d": {"electrons_per_atom": 8.9, "centre_eV": -2.25, "lower_mark_eV": -4.2, "upper_mark_eV": -0.9}, "Ge 4s": {"electrons_per_atom": 1.5, "centre_eV": -9.71, "lower_mark_eV": -11.8, "upper_mark_eV": -4.8}, "Ge 4p": {"electrons_per_atom": 3.0, "centre_eV": -4.51, "lower_mark_eV": -7.7, "upper_mark_eV": -1.6}}, "states_at_the_fermi_level_per_eV_per_atom": 0.56, "mean_states_per_eV_per_atom_in_ranges_from_the_fermi_level": {"−1.5 to 0 eV": 1.2, "−0.3 to 0 eV": 0.61, "0 to 0.3 eV": 0.47, "0 to 1.5 eV": 0.37}, "shares_at_the_fermi_level_percent": {"Ni 3d": 72, "Ge 4p": 21, "Ge 4s": 3, "the rest": 4}, "states_at_the_fermi_level_per_eV_per_atom_of_its_element": {"Ni 3d": 0.65, "Ge 4s": 0.039, "Ge 4p": 0.32}}, "ground_state": {"method": "r²SCAN", "program": "our DFT code", "energy_above_hull_meV_per_atom": 0, "magnetic_order": "none"}, "notes_on_the_results": {"notes": ["Within 1.5 eV of the Fermi level the density of states, per eV and atom and averaged over about 0.1 eV, is highest (2.79) at −1.30 eV. It stays above half of that from −2.23 to −1.07 eV. Within 1.5 eV of the Fermi level it is lowest (0.30) at +0.95 eV.", "The remaining notes are on the crystal's structure and ground state.", "The crystal's relaxation began in space group C2 with 16 atoms in the primitive cell, and ended within 0.03 Å of the higher symmetry of space group C2/c."]}, "run_times": {"this_property": ["Our DFT code, r²SCAN single point with density of states (16 atoms, 7×7×7 k-mesh, 12×12×12 k-mesh for the density of states): 92 s on 16 vCPUs (AMD EPYC)."]}}